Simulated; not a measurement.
{"formula": "HfTi5Ru6", "space_group": "Immm", "property": "relaxed structure and formation energy", "method": {"name": "r²SCAN", "program": "dft", "known_error": "On alloys and other crystals with few anions or none in our tests, it missed measured formation enthalpies by 0.05 eV per atom and volumes by 1.5% on average. Its competing phases and elements may have used any of our builds. Put on one zero, their energies agreed within 0.13 meV per atom in nine of ten, but about one magnetic run in fifty ended in another state."}, "notes": ["A learned potential took the relaxation's first steps, and DFT finished it. No distortion of lower symmetry was looked for, except any that an order of spins or orbitals brings, so the crystal may be unstable against one.", "The values with spin–orbit coupling rest on a further run, with no atom moved. All the others leave it out.", "The hull is built from a list of measured and predicted phases of these elements, in the same method. Most of those were relaxed by a learned potential and then loosely by DFT, which in a few left the potential's cell as it was.", "In our tests the cohesive energies of 22 transition metals missed by 0.4 eV per atom on average, and a compound carries its elements' errors in proportion.", "The states at the Fermi level are averaged over about 0.1 eV.", "A label such as Ti1 counts that element's sites, in the structure's order.", "The formation energy is relative to hcp Hf, ω-Ti (lower in r²SCAN than its usual form) and hcp Ru.", "Our list of phases has no other structure of this formula, so none was compared."], "structure": {"cell": {"a": 4.376, "b": 6.199, "c": 13.13}, "sites": [["Hf", "2a", 0, 0, 0], ["Ti", "2d", 0.5, 0, 0.5], ["Ti", "4i", 0, 0, 0.3334], ["Ti", "4j", 0.5, 0, 0.1692], ["Ru", "4h", 0, 0.2436, 0.5], ["Ru", "8l", 0, 0.253, 0.1689]], "relaxed_in": "r²SCAN", "before_relaxation": {"source": "a calculated one from the Alexandria database", "space_group": "Immm", "cell": {"a": 4.407, "b": 6.22, "c": 13.173}, "sites": [["Hf", "2a", 0, 0, 0], ["Ti", "2d", 0.5, 0, 0.5], ["Ti", "4i", 0, 0, 0.3334], ["Ti", "4j", 0.5, 0, 0.1691], ["Ru", "4h", 0, 0.2439, 0.5], ["Ru", "8l", 0, 0.253, 0.1689]]}}, "values": {"formation_energy_eV_per_atom": -0.823, "energy_above_hull_meV_per_atom": 20, "cohesive_energy_eV_per_atom": 6.45, "band_gap_eV": 0.0, "states_at_fermi_level_per_eV_per_atom": 0.19, "unenhanced_sommerfeld_coefficient_mJ_per_K2_per_mol_of_atoms": 0.44, "density_g_per_cm3": 9.55, "volume_Å3_per_atom": 14.84, "magnetic_order": "none", "formation_energy_with_spin_orbit_eV_per_atom": -0.824, "band_gap_with_spin_orbit_eV": 0.0, "states_at_fermi_level_with_spin_orbit_per_eV_per_atom": 0.19, "dimensions_of_bonding": 3, "is_polar": false, "nearest_neighbours_Å": {"Ti–Ru": 2.62, "Hf–Ru": 2.7}, "neighbours": {"Hf": "8 Ru (4 at 2.70 and 4 at 2.72 Å) and 6 Ti (2 at 3.10 and 4 at 3.12 Å)", "Ti1": "8 Ru (4 at 2.66 and 4 at 2.70 Å), 4 Ti at 3.09 Å and 2 Hf at 3.10 Å", "Ti2": "8 Ru (2 at 2.66 and 6 at 2.67 Å) and 6 Ti (2 at 3.07, 2 at 3.09 and 2 at 3.10 Å)", "Ti3": "8 Ru (2 at 2.62, 4 at 2.69 and 2 at 2.73 Å), 4 Ti (2 at 3.07 and 2 at 3.10 Å) and 2 Hf at 3.12 Å", "Ru1": "6 Ti (4 at 2.66 and 2 at 2.73 Å), 2 Hf at 2.70 Å and 6 Ru (1 at 3.02, 4 at 3.12 and 1 at 3.18 Å)", "Ru2": "7 Ti at 2.62 to 2.70 Å, 1 Hf at 2.72 Å and 6 Ru at 3.05 to 3.14 Å"}, "lowest_mixture_of_other_formulas": [{"formula": "TiRu", "space_group": "Pm-3m", "share_of_atoms": 0.833, "formation_energy_eV_per_atom": -0.839, "structure_is_from": "the Materials Project"}, {"formula": "HfRu", "space_group": "Pm-3m", "share_of_atoms": 0.167, "formation_energy_eV_per_atom": -0.864, "structure_is_from": "the Materials Project"}], "energy_above_that_mixture_meV_per_atom": 20}, "notes_on_the_results": {"notes": ["No lower state came from starting with parallel spins."]}, "run_times": {"relaxation_and_ground_state": ["The learned potential PET-MAD, first guess at the structure, which DFT may not use (12 atoms): 13 s on 4 vCPUs (AMD EPYC).", "r²SCAN single point, 5 runs (12 atoms): from 12 s (48 k-points, spin-polarised) to 24 s (480 k-points) on 4 vCPUs (AMD EPYC), summing to 89 s.", "r²SCAN relaxation, 2 runs (12 atoms): 12 s (192 k-points, 5 steps) and 18 s (480 k-points, 4 steps) on 16 vCPUs (AMD EPYC).", "r²SCAN single point with band energies (12 atoms, 243 k-points, bands at 220 k-points): 15 s on 16 vCPUs (AMD EPYC).", "r²SCAN single point with density of states (12 atoms, 135 k-points, 1,080-point k-mesh for the density of states): 11 s on 16 vCPUs (AMD EPYC).", "r²SCAN+SOC single point with density of states (12 atoms, 135 k-points, 1,080-point k-mesh for the density of states): 38 s on 16 vCPUs (AMD EPYC).", "Together these used 32 vCPU-minutes."]}}